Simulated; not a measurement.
{"formula": "NaSbS2", "space_group": "C2/c", "property": "Seebeck coefficient against doping and temperature", "of": {"carriers": "holes"}, "method": {"name": "Boltzmann equation at a constant relaxation time, on HSE06's bands with spin–orbit coupling, as our own script fitted them to its levels and r²SCAN's", "program": "The DFT code and BoltzTraP2 26.3.1", "known_error": "In our only tests with gaps over 1 eV in r²SCAN, on three oxides and TiCoSb, whose gaps reach 2.2 eV, it fell short of all 14 measured coefficients, typically by a third."}, "notes": ["BoltzTraP2 interpolated the bands from 659 k-points that symmetry leaves distinct, and misses further points near the edges by about 2 meV.", "Each mass is that of one parabolic band with as many holes and the same conductivity or Seebeck coefficient.", "The values without an axis are for grains of all orientations side by side. In so low a symmetry the axes are the conductivity's principal ones, which are found anew at each doping and temperature.", "While one sign of carrier conducts, the coefficient depends on how the relaxation time changes with energy, and not on its length. The second set of values has scattering in proportion to the density of states, which in doped crystals missed measurements by more, nearly always falling short, and sometimes had the wrong sign.", "Doping only moves the Fermi level in the static crystal's bands, which is crude at 10²¹ per cm³. Phonon drag and polarons are left out, and whether the crystal can be so doped or so heated isn't calculated.", "The remaining notes are on the crystal's structure and ground state.", "The gap in r²SCAN is typically 20 to 30% too narrow, by our tests."], "caution": "Some of these results are doubtful; see the notes after them.", "structure": {"cell": {"a": 8.285, "b": 8.328, "c": 6.863, "beta": 124.58}, "sites": [["Na", "4e", 0, 0.1343, 0.25], ["Sb", "4e", 0, 0.6015, 0.25], ["S", "8f", 0.2213, 0.4114, 0.2407]], "relaxed_in": "r²SCAN", "starting_structure": "a measured one from the Crystallography Open Database"}, "values": {"net_doping_per_cm3": [1e+18, 1e+19, 1e+20, 1e+21], "seebeck_coefficient_microvolt_per_K": {"300 K": [384, 196, 63, null], "600 K": [480, 285, 120, 57], "900 K": [544, 348, 172, 83]}, "seebeck_coefficient_with_scattering_by_density_of_states_microvolt_per_K": {"300 K": [329, 147, 29, null], "600 K": [418, 225, 63, -20], "900 K": [471, 275, 97, -12]}, "seebeck_coefficient_by_axis_microvolt_per_K": {"best conducting": {"300 K": [384, 196, 64, null], "600 K": [481, 287, 123, 59], "900 K": [546, 350, 175, 83]}, "second": {"300 K": [383, 195, 62, null], "600 K": [478, 284, 118, 51], "900 K": [540, 344, 168, 75]}, "third": {"300 K": [383, 195, 62, null], "600 K": [478, 284, 118, 66], "900 K": [543, 347, 172, 97]}}, "conductivity_over_relaxation_time_1e18_per_ohm_m_s": {"300 K": [0.069, 0.68, 5.8, null], "600 K": [0.062, 0.61, 5.5, 32], "900 K": [0.055, 0.55, 5.0, 31]}, "conductivity_over_relaxation_time_by_axis_1e18_per_ohm_m_s": {"best conducting": {"300 K": [0.099, 0.97, 8.5, null], "600 K": [0.09, 0.89, 8.0, 50], "900 K": [0.081, 0.8, 7.4, 48]}, "second": {"300 K": [0.076, 0.74, 6.3, null], "600 K": [0.068, 0.67, 5.9, 32], "900 K": [0.06, 0.59, 5.3, 31]}, "third": {"300 K": [0.032, 0.32, 2.7, null], "600 K": [0.029, 0.29, 2.5, 14], "900 K": [0.026, 0.25, 2.3, 14]}}, "undoped_seebeck_coefficient_microvolt_per_K": {"900 K": -78}, "undoped_seebeck_coefficient_with_scattering_by_density_of_states_microvolt_per_K": {"900 K": 624}, "undoped_seebeck_coefficient_by_axis_microvolt_per_K": {"best conducting": {"900 K": -120}, "second": {"900 K": -211}, "third": {"900 K": 771}}, "undoped_conductivity_over_relaxation_time_1e18_per_ohm_m_s": {"900 K": 0.00063}, "undoped_conductivity_over_relaxation_time_by_axis_1e18_per_ohm_m_s": {"best conducting": {"900 K": 0.00094}, "second": {"900 K": 0.00077}, "third": {"900 K": 0.00017}}, "undoped_carriers_of_each_sign_per_cm3": {"900 K": 5600000000000000.0}, "fermi_level_below_the_valence_band_top_eV": {"300 K": [-0.05, 0.02, 0.16, null], "600 K": [-0.16, -0.03, 0.14, 0.49], "900 K": [-0.3, -0.11, 0.11, 0.46]}, "conductivity_mass_in_electron_masses": {"300 K": [0.41, 0.42, 0.49, null], "600 K": [0.45, 0.46, 0.52, 0.87], "900 K": [0.51, 0.51, 0.57, 0.91]}, "seebeck_mass_in_electron_masses": {"300 K": [0.42, 0.43, 0.46, null], "600 K": [0.45, 0.45, 0.49, 0.97], "900 K": [0.49, 0.5, 0.54, 0.96]}, "highest_power_factor_over_relaxation_time_1e10_W_per_m_K2_s": {"300 K": 2.8, "600 K": 11, "900 K": 21}, "doping_at_that_power_factor_per_cm3": {"300 K": 2e+19, "600 K": 1e+21, "900 K": 1e+21}, "seebeck_coefficient_at_that_power_factor_microvolt_per_K": {"300 K": 136, "600 K": 57, "900 K": 83}, "with_a_coefficient_of_at_least_100_microvolt_per_K": {"highest_power_factor_over_relaxation_time_1e10_W_per_m_K2_s": {"600 K": 7.9, "900 K": 18}, "doping_at_that_power_factor_per_cm3": {"600 K": 9e+19, "900 K": 4e+20}, "seebeck_coefficient_at_that_power_factor_microvolt_per_K": {"600 K": 129, "900 K": 101}}, "gap_of_these_bands_eV": 1.51}, "ground_state": {"method": "r²SCAN", "program": "dft", "energy_above_hull_meV_per_atom": 0, "magnetic_order": "none"}, "notes_on_the_results": {"notes": ["The bands are r²SCAN's, corrected by a fit to HSE06's own levels at 53 k-points. Near the edges the fit misses a point that is left out of it by about 2 meV, on average.", "The bands have a gap of 1.51 eV, against a gap of 1.15 eV in r²SCAN with spin–orbit coupling.", "Within 0.3 eV of their top, the valence bands have maxima at the zone-boundary point k = (0, 1, 0) (one valley). Here k is in the reciprocal axes of the conventional cell. Valleys with a barrier of under 15 meV between them count as one.", "The undoped values hang on the gap, and the coefficient above all on the assumption that electrons and holes have the same relaxation time. At 900 K the two sets disagree even in its sign, so the bands alone don't settle it. At 900 K they hold only for a perfect crystal, since a real one's defects can outnumber so few carriers. At 900 K the coefficient can be tens of μV/K off, since the sums count no state over 18 kT from the Fermi level. At 300 and 600 K the gap is too wide for the sums to give them.", "A null Seebeck coefficient at one doping is where the Fermi level would lie over 0.5 eV beyond the gap, which wasn't calculated.", "The highest power factor is sought among the dopings of 10¹⁷ to 10²¹ per cm³ that give the coefficient the carriers' own sign, and leave the Fermi level within 0.5 eV of the gap. At 600 and 900 K it is still rising at one of those limits. At 600 and 900 K its coefficient is under 100 μV/K in size, so the carriers' own conduction of heat would leave a poor thermoelectric.", "The remaining notes are on the crystal's structure and ground state.", "The crystal's relaxation began in space group P-1 with 8 atoms in the primitive cell, and ended within 0.03 Å of the higher symmetry of space group C2/c."]}, "run_times": {"this_property": ["r²SCAN+SOC single point with band energies, 8 runs (8 atoms, 4×4×4 k-mesh): from 9 s (bands at 10 k-points) to 34 s (bands at 153 k-points) on 16 vCPUs (AMD EPYC), summing to 2.6 min.", "Gaussian-process model of a hybrid's correction to the bands, 3 runs: 1 to 2 s each on 4 vCPUs, summing to 4 s.", "HSE06+SOC single point with band energies, 2 runs (8 atoms, 36 k-points, light settings): 61 s (bands at 19 k-points) and 63 s (bands at 15 k-points) on 16 vCPUs (AMD EPYC).", "BoltzTraP2, band interpolation and Boltzmann transport (8 atoms, 6 bands, 659 irreducible k-points): 14 s on 4 vCPUs (AMD EPYC).", "BoltzTraP2, band interpolation and search for valleys (8 atoms, 6 bands, 659 irreducible k-points): 11 s on 4 vCPUs (AMD EPYC).", "Together these used 77 vCPU-minutes."]}}